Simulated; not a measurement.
{"series": "Capture at the levels of P_Ge–v_Ge in germanium", "what_changes": "the charge", "about": "These values are gathered from the members' own records, and the series may have further members that aren't given here. A pair of members is compared in the methods that have both. The methods disagree on it if two put it in opposite orders, each by more than any stated margin, and it's otherwise too close to tell if one is within that margin. Signs are counted likewise. A percentage is null where the mean size is within the margin. Agreement between methods doesn't show that they're right.", "quantities": [{"quantity": "the level above the valence band, in eV", "methods_and_checks": ["DFT, in supercells of 120 to 224 sites, with the screened hybrid HSE06, r²SCAN with 1/ε∞ of exact exchange (DD-r²SCAN), the middle-range hybrid HISS and plain r²SCAN. Each has its own band edges and its own curves, along the line between the two charges' minima. A small v is a vacancy. HSE06's levels passed their lab check, missing 55 measured ones, mostly in Si, Ge and GaN, by 0.13 eV on average (10% of the gap), while HISS's and r²SCAN's failed it. HSE06's differences within a host missed by 0.14 eV, nearly their own mean size, its only three in oxides were about 0.4 eV too shallow, and no gate oxide or silicon nitride was checked."], "members": [{"member": "(0/-1)", "note": "Its own record has further notes.", "HSE06": 0.16, "DD-r²SCAN": 0.16, "HISS": 0.4}, {"member": "(-1/-2)", "note": "Its own record has further notes.", "HSE06": 0.42, "DD-r²SCAN": 0.36, "HISS": 0.56}, {"member": "(-2/-3)", "note": "Its own record has further notes.", "HSE06": 0.59, "DD-r²SCAN": 0.58, "HISS": 0.82}], "agreement": {"margin": 0.03, "all methods": {"on_each_member's_sign": {"disagree": 0}, "on_each_pair's_order": {"disagree": 0}}, "DD-r²SCAN against HSE06": {"on_each_member's_sign": {"disagree": 0}, "on_each_pair's_order": {"disagree": 0}, "mean_difference": -0.0233, "mean_absolute_difference_as_percent_of_the_mean_size": 6.0, "mean_absolute_difference_in_changes_between_members_as_percent_of_their_mean_size": 14.0}, "HISS against HSE06": {"on_each_member's_sign": {"disagree": 0}, "on_each_pair's_order": {"disagree": 0}, "mean_difference": 0.203, "mean_absolute_difference_as_percent_of_the_mean_size": 52.1, "mean_absolute_difference_in_changes_between_members_as_percent_of_their_mean_size": 23.3}}}, {"quantity": "the mean of the two charges' relaxation energies, in eV", "methods_and_checks": ["DFT, in supercells of 120 to 224 sites, with the screened hybrid HSE06, r²SCAN with 1/ε∞ of exact exchange (DD-r²SCAN), the middle-range hybrid HISS and plain r²SCAN. Each has its own band edges and its own curves, along the line between the two charges' minima. A small v is a vacancy. These missed their lab check: 20 in HSE06, mostly in GaN, were too large by 0.17 eV on average (53% of their mean), as an offset and not a factor, though changes within a host were good to 28%."], "members": [{"member": "(0/-1)", "note": "Its own record has further notes."}, {"member": "(-1/-2)", "note": "Its own record has further notes."}, {"member": "(-2/-3)", "note": "Its own record has further notes."}]}, {"quantity": "the classical barrier to capturing an electron, in eV, where the level is in the gap and the curves give one under 2.5", "methods_and_checks": ["DFT, in supercells of 120 to 224 sites, with the screened hybrid HSE06, r²SCAN with 1/ε∞ of exact exchange (DD-r²SCAN), the middle-range hybrid HISS and plain r²SCAN. Each has its own band edges and its own curves, along the line between the two charges' minima. A small v is a vacancy. These missed their lab check: half of 16 in HSE06 were 0.12 to 2.3 eV where the measured activation energy is under 0.09, so a high one doesn't show that the real capture is slow."], "members": [{"member": "(0/-1)", "note": "Its own record has further notes. HSE06's is not found, as the level stops moving."}, {"member": "(-1/-2)", "note": "Its own record has further notes."}, {"member": "(-2/-3)", "note": "Its own record has further notes.", "DD-r²SCAN": 0.02, "HISS": 0.02}]}]}